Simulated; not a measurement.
{"formula": "Ti5Ru6Al", "space_group": "Immm", "property": "Bader charges", "method": {"name": "r²SCAN, with Bader's analysis of the density", "program": "our DFT code", "known_error": "In our tests on over 100 crystals, our DFT code's and VASP's mean charges of an element differed by 0.01 e in the median, and by about 0.3 e at most, in perchlorates, where our DFT code's match a calculation with all the electrons."}, "notes": ["Sites are numbered by element in the order of the structure's list, and are given only where an element's atoms differ by 0.05 e or more.", "A Bader charge is not an oxidation state: in a salt it's usually smaller, and in an alloy it also counts how the atoms share the space.", "Our own script averages the atoms' charges, and gives any maximum of the density on a bond between two like atoms of a non-metal or metalloid to those atoms.", "Electrons between the atoms, as in an electride, count as an atom's unless the density has a maximum there."], "values": {"mean_charges_e": {"Ti": 1.46, "Ru": -1.52, "Al": 1.82}, "charges_of_unlike_sites_e": {"Ru1": -1.59, "Ru2": -1.48}, "mean_basin_volumes_Å3": {"Ti": 9.0, "Ru": 19.9, "Al": 6.1}}, "structure": {"cell": {"a": 4.316, "b": 6.112, "c": 12.942}, "sites": [["Ti", "2a", 0, 0, 0], ["Ti", "4i", 0, 0, 0.3386], ["Ti", "4j", 0.5, 0, 0.1679], ["Ru", "4h", 0, 0.2531, 0.5], ["Ru", "8l", 0, 0.2488, 0.1677], ["Al", "2d", 0.5, 0, 0.5]], "relaxed_in": "r²SCAN", "starting_structure": "a calculated one from the Alexandria database"}, "ground_state": {"method": "r²SCAN", "program": "our DFT code", "energy_above_hull_meV_per_atom": 0, "magnetic_order": "none"}, "run_times": {"this_property": ["Our DFT code, r²SCAN single point with Bader charges (12 atoms, 540 k-points): 14 s on 16 vCPUs (AMD EPYC)."]}}